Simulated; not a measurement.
{"formula": "Zn2NI", "space_group": "Pnma", "property": "large polarons", "method": {"name": "r²SCAN, by Fröhlich's model and Feynman's solution of it, from the band masses, the Born charges and the vibrations at Γ", "program": "dft", "known_error": "In our tests on six simple semiconductors and halides, the electrons' coupling lay within 20% of the value that follows from measurements in five (listed by Devreese, arXiv:cond-mat/0004497) and was half of it in CuCl (whose measured phonon we took from memory), and holes, edges of d or f bands and compounds of Pb, Bi or Po weren't tested."}, "notes": ["Spin–orbit coupling is left out. Where an edge is made of the levels of I, other than s levels, it can change that carrier's mass severalfold, and the other values change with the mass.", "Masses are in electron masses, at the polar phonons' energy from each band edge, and α is the Fröhlich coupling. The model leaves out short-range forces, which can trap a carrier whatever its α.", "Here k is in the reciprocal vectors of the cell that is given.", "The remaining notes are on the crystal's structure and ground state.", "The gap in r²SCAN is typically 20 to 30% too narrow, by our tests.", "With spin–orbit coupling a gap in r²SCAN is usually too narrow, so it needn't be nearer the real one than the gap without."], "caution": "Some of these results are doubtful; see the notes after them.", "structure": {"cell": {"a": 6.378, "b": 6.252, "c": 7.952}, "sites": [["Zn", "4a", 0, 0, 0], ["Zn", "4c", 0.1564, 0.25, 0.2992], ["N", "4c", 0.4434, 0.25, 0.3734], ["I", "4c", 0.4174, 0.25, 0.8827]], "relaxed_in": "r²SCAN", "starting_structure": "a calculated one from the Materials Project"}, "values": {"electron_frohlich_coupling": 1.55, "electron_polaron_binding_meV": 29, "electron_polaron_mass_m_e": 0.26, "hole_frohlich_coupling": null, "hole_polaron_binding_meV": null, "hole_polaron_mass_m_e": null, "mean_longitudinal_polar_phonon_meV": 19}, "ground_state": {"method": "r²SCAN", "program": "dft", "energy_above_hull_meV_per_atom": 0, "magnetic_order": "none"}, "notes_on_the_results": {"notes": ["ε∞ is 5.93 and ε₀ is 21.5, and 1/ε∞ − 1/ε₀, as a mean over directions, is 0.119. The longitudinal polar modes that screen most lie between 12 and 86 meV. One mean stands for them only roughly.", "Electrons, at Γ: the conductivity mass is 0.20, and α uses ⟨√m⟩² = 0.20. Summed over the polar modes, α is 1.55, and with a mean phonon of 19 meV the length √(ħ/2mω) is 32.1 Å. The polaron is bound by 29.4 meV, and its mass is 0.26.", "Holes, at a point near k = (0, 0.4, 0): the conductivity mass is 1.0, and α uses ⟨√m⟩² = 1.1. Summed over the polar modes, α is 3.62, and with a mean phonon of 19 meV the length √(ħ/2mω) is 13.9 Å. The polaron is bound by 70.8 meV, and its mass is 2.8. With the band's anisotropy, the coupling is taken to add to the polaron's mass as α = 4.25 would in a round band. None of these numbers for the holes counts as a value, since in r²SCAN another valley at Γ, or a flat stretch of the band, lies within 0.05 eV of their edge, and the model leaves that out.", "The lowest vibration at Γ, at 16 cm⁻¹, is too near zero to tell whether the crystal would distort."]}, "run_times": {"this_property": ["r²SCAN DFPT Γ-point phonons, permittivity and Born charges with their ground state (16 atoms, 54 k-points, further k-points of its own for the field's response): 71 s on 16 vCPUs (AMD EPYC).", "r²SCAN DFPT Γ-point phonons with their ground state (16 atoms, 200 k-points): 1.8 min on 16 vCPUs (AMD EPYC).", "r²SCAN single point with band energies, 2 runs (16 atoms, 36 k-points): 8 s (bands at 56 k-points) and 14 s (bands at 98 k-points) on 16 vCPUs (AMD EPYC).", "r²SCAN single point with band energies, 3 runs (16 atoms, 36 k-points): from 13 s (bands at 11 k-points) to 17 s (bands at 26 k-points) on 4 vCPUs (AMD EPYC), summing to 46 s.", "Together these used 56 vCPU-minutes."]}}